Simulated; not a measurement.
{"formula": "MgRh6Al5", "space_group": "Immm", "property": "surface energy and work function", "of": {"face": "(0 1 1)", "terminations": ["Mg, with Rh at 0.46 Å beneath it as cut", "Rh, with Al at 0.43 Å, Rh at 0.94 Å, Al at 1.35 Å and Rh at 1.83 Å beneath it as cut"]}, "method": {"name": "r²SCAN on a slab", "program": "dft", "known_error": "In our r²SCAN tests, work functions were 0.2 eV too low on average and up to 0.7 (37 faces of 16 crystals), and five elements' mean surface energies within 21% of measurement; compounds' are untested."}, "notes": ["The surface stress is rough: in our test on one face of a metal, it went from 0.8 to 1.9 N/m with the mesh and the thickness.", "The slab's two sides differ, so its energy and stress are their means, and any pair of numbers is in the order of the terminations.", "The slab is bare and stoichiometric. A learned potential (PET-OMat) chose its cut and starting positions, from which r²SCAN relaxed it, with its middle held. A reconstruction may have been missed, and no other thickness was tried."], "structure": {"cell": {"a": 4.228, "b": 5.984, "c": 12.679}, "sites": [["Mg", "2a", 0, 0, 0], ["Rh", "4h", 0, 0.2428, 0.5], ["Rh", "8l", 0, 0.2536, 0.1694], ["Al", "2d", 0.5, 0, 0.5], ["Al", "4i", 0, 0, 0.3329], ["Al", "4j", 0.5, 0, 0.1647]], "relaxed_in": "r²SCAN", "starting_structure": "a calculated one from the Alexandria database", "slab": {"atoms": 24, "thickness_A": 10.8, "surface_cell": {"a": 4.23, "b": 7.32, "gamma": 73.2}}}, "values": {"mean_surface_energy_J_per_m2": 2.44, "work_function_eV": [3.53, 4.18], "mean_tensile_surface_stress_averaged_over_directions_N_per_m": 2.3, "outer_atoms_move_out_from_slab_middle_A": [{"Mg": 0.1}, {"Rh": -0.19}]}, "ground_state": {"method": "r²SCAN", "program": "dft", "energy_above_hull_meV_per_atom": 0, "magnetic_order": "none"}, "notes_on_the_results": {"notes": ["The cut breaks 27.0 Rh–Al (2.57 to 2.60 Å), 16.9 Rh–Rh (2.94 to 3.08 Å), 13.5 Mg–Rh (2.62 to 2.63 Å), 10.1 Mg–Al (2.97 to 2.99 Å) and 6.7 Al–Al (2.99 Å) bonds per nm², for the two new faces together.", "Another cut of this face gives 2.45 J/m²."]}, "run_times": {"this_property": ["The learned potential PET-OMat, first guess at the structure, which DFT may not use (12 atoms): 7 s on 4 vCPUs (AMD EPYC).", "The learned potential PET-OMat, screening and relaxations of candidate slabs, 3 runs (at most 112 atoms): from 52 s (1 face) to 5.1 min (15 faces) on 16 vCPUs (AMD EPYC), summing to 6.9 min.", "r²SCAN relaxation in a fixed cell, 4 runs (cell with vacuum): from 40 s (60 atoms, 21 k-points, 4 steps) to 69 s (48 atoms, 25 k-points, 5 steps) on 16 vCPUs (Intel Xeon), summing to 3.3 min.", "r²SCAN single point, 8 runs: from 35 s (60 atoms, 50 k-points, cell with vacuum) to 1.8 min (12 atoms, 1,248 k-points) on 16 vCPUs (Intel Xeon), summing to 10 min.", "Together these used 5.4 vCPU-hours.", "These runs were for 4 cuts of its faces together."]}}